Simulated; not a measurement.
{"formula": "Sc4In2O9", "space_group": "P-3c1", "property": "point defect", "of": {"defect": "F on O's site", "site": ["O", "6f", 0.3069, 0, 0.25]}, "method": {"name": "HSE06 supercell at one k-point, with the atoms held where r²SCAN left them after a search in PBEsol, and corrected for its size", "program": "VASP 6.6.1, with our DFT code for the band gap and the permittivities, and pydefect 0.10.1 for the correction"}, "notes": ["Charges from +1 to −1 were calculated, in a supercell of 120 atoms whose images lie 10.8 Å apart. There, at one mean-value k-point, away from Γ, VASP relaxed twelve defect structures with PBEsol, and then, with r²SCAN, the best at each charge that the defect held. A relaxation stops, often at its first step in the second functional, once it is predicted to gain under 4 meV more in the first or 8 meV in the second, and that gain is counted. One that runs out of steps may have up to 50 meV left. The size correction (after Kumagai and Oba) uses a static permittivity of 15.8 to 17.3 by axis. Of two sites it is on the one that is lowest at a charge of +1, by 0.07 eV in PBEsol. Its other charges were started only there, and on another site its levels may differ.", "Only the nearest neighbours are listed, so longer bonds may be left out.", "The remaining notes are on the crystal's structure and ground state.", "The gap in r²SCAN is typically 20 to 30% too narrow, by our tests."], "caution": "Some of these results are doubtful; see the notes after them.", "structure": {"cell": {"a": 5.382, "c": 14.412}, "sites": [["Sc", "4d", "1/3", "2/3", 0.022], ["Sc", "4d", "1/3", "2/3", 0.3116], ["In", "4c", 0, 0, 0.1426], ["O", "6f", 0.3069, 0, 0.25], ["O", "12g", 0.0339, 0.3764, 0.9177]], "relaxed_in": "r²SCAN", "starting_structure": "a calculated one from the Alexandria database"}, "values": {"host_band_gap_eV": 5.43, "stable_charges": null, "transition_levels": [{"charges": "+1/-1", "above_valence_band_eV": null, "below_conduction_band_eV": null}]}, "ground_state": {"method": "r²SCAN", "program": "our DFT code", "energy_above_hull_meV_per_atom": 45, "magnetic_order": "none"}, "notes_on_the_results": {"notes": ["VASP then ran HSE06 on four of the defect's structures and on the perfect cell, with the atoms held. Those are the states that were stable in r²SCAN or might become so, and the hybrid hasn't tested any other charge. The valence-band top is the perfect cell's highest level, moved by r²SCAN's step from its k-point to the true top, and the gap of 5.4 eV is HSE06's by our DFT code.", "As the Fermi level rises through the gap, the defect's charge seems to go from +1 to −1. (+1/−1) isn't settled: at a charge of 0, the study in r²SCAN, with self-interaction taken out, traps its electron, and the hybrid binds it less than that study does, and by under 0.6 eV if at all, on a structure from that study. Whatever that state's energy, the charges +1 and −1 cross 4.92 eV above the valence-band top and 0.51 eV below the conduction-band bottom, so the donor level is at least that deep. The charge of −1 may not be stable at all, since the state at a charge of 0 may lie lower.", "Counting from the valence-band top, the study from r²SCAN's energies, in the same gap, has (+1/0) at 4.68 eV; (0/−1) unsettled at 5.03 eV. That study's energy at a charge of 0 isn't plain r²SCAN's, whose self-interaction tends to spread a carrier. The trapped electron's energy is taken from its orbital, as calculated in the same structure without that carrier. Not all of that study's levels are settled.", "At a charge of +1, it has 2 Sc at 2.18 Å and 2 In at 2.42 Å, where O had 2 Sc at 2.07 Å and 2 In at 2.26 Å. At a charge of −1, it has 2 Sc at 2.11 to 2.14 Å and 1 In at 2.35 Å, where O had 2 Sc at 2.07 Å and 2 In at 2.26 Å (of which 1 In is now 2.85 Å away), and lies 0.3 Å off the site.", "With self-interaction taken out, the study in r²SCAN traps an electron 0.74 eV from the conduction-band bottom, at a charge of 0. Methods can differ by half an eV or more on such a carrier, even on one structure.", "These further numbers aren't settled. A state at a charge of 0 isn't counted, since a carrier is bound less than in r²SCAN with its self-interaction taken out. If it is counted, then by HSE06's own states, at +1, 0 and −1, the metastable (+1/0) lies 0.28 eV below the conduction-band bottom.", "HSE06 often makes so wide a gap too narrow, by a few tenths of an eV or, in the widest, by over 2 eV, so levels may lie further from one edge or both than is given, and one just inside the true gap may be missed."], "on_the_method": {"known_error": "Twenty donors' levels were 0.13 eV from measured ones on average, but the eight deeper than 0.1 eV were 0.3 off and the worst 1.2."}}, "run_times": {"this_property": ["Our DFT code, r²SCAN single point (30 atoms, 36 k-points): 14 s on 4 vCPUs (Intel Xeon).", "Our DFT code, HSE06 single point (30 atoms, 36 k-points): 87 s on 16 vCPUs (AMD EPYC).", "Our DFT code, r²SCAN single point with band energies (30 atoms, 72 k-points, bands at 4 k-points): 19 s on 4 vCPUs (AMD EPYC).", "Our DFT code, r²SCAN DFPT Γ-point phonons, permittivity and Born charges with their ground state (30 atoms, 36 k-points, further k-points of its own for the field's response): 64 s on 16 vCPUs (AMD EPYC).", "pydefect, finite-size charge corrections, 17 runs: 2 to 3 s each on 4 vCPUs, summing to 36 s.", "Its runs, timed or not, include those on the perfect crystal, and the semilocal search for the defect's structures."]}}